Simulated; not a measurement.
{"formula": "Ca2InTaO6", "space_group": "P2_1/c", "property": "refractive index and optical absorption", "method": {"name": "r²SCAN by independent particles, moved to HSE06's gap, without excitons, local fields, phonons or spin–orbit coupling", "program": "dft", "known_error": "In our tests on 54 crystals with direct gaps over 1.2 eV, it missed the refractive index measured below the gap by 3% on average, while Abbe numbers were about a quarter too high, and absorption near the edge was often only half the measured."}, "notes": ["The onsets share the error of HSE06's gap. In our tests on 35 oxides of early transition metals to which it gave over 4 eV, HSE06's gap was always wider than the measured one, mostly an edge of absorption, by 1.0 eV on average.", "The remaining notes are on the crystal's structure and ground state.", "In a wide-gap oxide of Ti, V, Nb, Ta, Mo or W, the gap in r²SCAN is typically 0 to 15% below the measured edge of absorption, by our tests."], "structure": {"cell": {"a": 5.514, "b": 5.718, "c": 9.634, "beta": 124.73}, "sites": [["Ca", "4e", 0.2329, 0.0544, 0.7472], ["In", "2a", 0, 0, 0], ["Ta", "2d", 0.5, 0, 0.5], ["O", "4e", 0.157, 0.1898, 0.4488], ["O", "4e", 0.2549, 0.7126, 0.4404], ["O", "4e", 0.3667, 0.0405, 0.2611]], "relaxed_in": "r²SCAN", "starting_structure": "a calculated one from the Materials Project"}, "values": {"refractive_index_at_long_wavelengths": 1.98, "electronic_permittivity": 3.92, "refractive_index_at_589_nm": 2.02, "refractive_index_at_589_nm_by_polarisation": {"at 13° from c": 2.0, "at 21° from a": 2.02, "along b": 2.02}, "birefringence_at_long_wavelengths": 0.017, "birefringence_at_589_nm": 0.019, "abbe_number": 38, "onset_of_direct_absorption_at_1_per_μm_eV": 5.96, "onset_above_band_gap_eV": 0.3, "onset_of_direct_absorption_at_10_per_μm_eV": 6.17, "direct_absorption_at_589_nm_per_μm": 0, "efficiency_of_an_ideal_solar_cell_0.5_μm_thick_by_direct_absorption_percent": 0.0}, "ground_state": {"method": "r²SCAN", "program": "dft", "energy_above_hull_meV_per_atom": 0, "magnetic_order": "none"}, "notes_on_the_results": {"notes": ["Every transition is moved up by 1.06 eV, which makes the least direct gap 5.85 eV, as in HSE06. The band gap in HSE06 is 5.66 eV, and without phonons nothing is absorbed between the two.", "The transition across r²SCAN's least direct gap, at Γ, is weak: its Kane energy 2|p|²/m is 0.14 eV, as a mean over polarisations. The first transition at that point whose mean Kane energy is 1 eV or more lies 0.38 eV higher.", "The polarisations' onsets lie close together: their spread, from where one reaches 1 per μm to where all do, is 0.06 eV.", "Up to 13 eV, the mean ε₂, smoothed, has peaks of 6.8 at 7.0 eV, 4.4 at 9.6 eV and 4.1 at 11.7 eV."]}, "run_times": {"this_property": ["HSE06 single point with band energies (20 atoms, 24 k-points, bands at 6 k-points): 30 s on 16 vCPUs (AMD EPYC).", "r²SCAN single point with independent-particle optics, 2 runs (20 atoms, 72 k-points): 29 s (1 k-point for the optics, 67 empty bands) and 7.5 min (86 empty bands) on 4 vCPUs (AMD EPYC).", "Together these used 40 vCPU-minutes."]}}